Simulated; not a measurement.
{"formula": "Cs3Pr2HoSe6", "space_group": "C2/m", "property": "refractive index and optical absorption", "method": {"name": "r²SCAN+rVV10 by independent particles, moved to HSE06's gap, without excitons, local fields, phonons or spin–orbit coupling", "program": "our DFT code", "known_error": "We have no test with 4f electrons held in the core, and in our tests on 54 other crystals with direct gaps over 1.2 eV, it missed the refractive index measured below the gap by 3% on average."}, "notes": ["The 4f electrons of Pr and Ho are held in the core, so every transition from or to them is missing, and the real crystal can absorb light below these onsets.", "The onsets share the error of HSE06's gap. In our tests on six semiconductors with 4f electrons in the core, HSE06's gap was narrower than the measured one, mostly an edge of absorption, by 0.35 eV on average and by up to 0.6.", "Coordinates of k are in the reciprocal axes of the conventional cell.", "The remaining notes are on the crystal's structure and ground state.", "Pr and Ho are calculated as trivalent, with their 4f electrons held in the core, so those moments and levels are left out. Their PAW files are pslibrary's, regenerated with an added f projector that was set by agreement with VASP.", "The gap in r²SCAN+rVV10 is usually too narrow, but the 4f levels that are left out, above all Pr's and Tb's, can really lie inside a wide gap, and make the real one narrower still."], "values": {"refractive_index_at_long_wavelengths": 2.28, "electronic_permittivity": 5.22, "refractive_index_at_589_nm": 2.44, "refractive_index_at_589_nm_by_polarisation": {"perpendicular to the ab plane": 2.36, "along b": 2.48, "along a": 2.48}, "birefringence_at_long_wavelengths": 0.088, "birefringence_at_589_nm": 0.127, "abbe_number": 9.7, "onset_of_direct_absorption_at_1_per_μm_eV": 3.13, "onset_above_band_gap_eV": 0.56, "onset_of_direct_absorption_at_10_per_μm_eV": 3.25, "direct_absorption_at_589_nm_per_μm": 0, "efficiency_of_an_ideal_solar_cell_0.5_μm_thick_by_direct_absorption_percent": 2.8}, "structure": {"cell": {"a": 7.48, "b": 12.955, "c": 8.702, "beta": 106.66}, "sites": [["Cs", "2a", 0, 0, 0], ["Cs", "4g", 0, 0.3305, 0], ["Pr", "4h", 0, 0.1664, 0.5], ["Ho", "2d", 0, 0.5, 0.5], ["Se", "4i", 0.2422, 0, 0.6917], ["Se", "8j", 0.2244, 0.3391, 0.6905]], "relaxed_in": "r²SCAN+rVV10", "starting_structure": "a calculated one from the Alexandria database"}, "ground_state": {"method": "r²SCAN+rVV10", "program": "our DFT code", "energy_above_hull_meV_per_atom": 7, "magnetic_order_without_4f_moments": "none"}, "notes_on_the_results": {"notes": ["Every transition is moved up by 0.52 eV, which makes the least direct gap 2.95 eV, as in HSE06. The band gap in HSE06 is 2.57 eV, and without phonons nothing is absorbed between the two.", "The transition across r²SCAN+rVV10's least direct gap, at a point near k = (0.49, 0.35, −0.49), is weak: its Kane energy 2|p|²/m is 0.01 eV, as a mean over polarisations. The first transition at that point whose mean Kane energy is 1 eV or more lies 0.27 eV higher.", "The polarisations' onsets lie close together: their spread, from where one reaches 1 per μm to where all do, is 0.01 eV.", "Up to 10 eV, the mean ε₂, smoothed by 0.1 eV, has peaks of 7.0 at 3.9 eV and 9.1 at 6.9 eV.", "Sunlight (AM1.5G) offers 5.4 mA/cm² above the band gap of 2.57 eV, of which a film 500 nm thick on a mirror, with no reflection at its front, absorbs 1.4 by direct transitions. With only the radiative loss of a perfect absorber with that gap, a film's efficiency would be 2.8%. With so indirect a gap a real film also absorbs with a phonon's help, as silicon does, and could be far more efficient."]}, "run_times": {"this_property": ["Our DFT code, HSE06 single point with band energies (12 atoms, 3×3×3 k-mesh, bands at 7 k-points): 4.9 min on 16 vCPUs (Intel Xeon).", "Our DFT code, r²SCAN+rVV10 single point with independent-particle optics (12 atoms, 48 k-points, 163 bands, k·p interpolation between the k-points): 3.5 min on 4 vCPUs (Intel Xeon).", "Our DFT code, r²SCAN+rVV10 single point with independent-particle optics (12 atoms, 48 k-points, 1 k-point for the optics, 40 empty bands): 70 s on 4 vCPUs (Intel Xeon).", "Together these used 97 vCPU-minutes."]}}